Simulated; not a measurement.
{"property": "formation energy and charge levels of a defect in a 2D semiconductor or insulator", "host": "monolayer MoTe₂ (2H)", "formula": "MoTe2", "defect": "an adatom of Sb", "symbol": "Sb_ad", "series": ["Adatoms on monolayer MoTe₂, with what is put in changing", "Monolayers with Sb as an adatom, with the host changing"], "method": "Plane-wave PAW DFT in our DFT code, on a free-standing monolayer that repeats only in its plane, with no symmetry and no vibrations. r²SCAN+rVV10 made 91 rough relaxations in a cell of 36 sites at one k-point, from different sites, remade bonds, random moves and net spins, and from the lowest neutral shapes among 120 relaxations in the learned potential PET-MAD and in another. r²SCAN+rVV10 relaxed the lowest few at each charge in the main cell of 108 sites at Γ, and HSE06, which has no dispersion here, relaxed the lowest few of those, and each charge's shape at the next. r²SCAN+rVV10 also tried HSE06's lowest. rev-vdW-DF2 relaxed only r²SCAN+rVV10's lowest, or failing that HSE06's. Each of these three functionals has its own lattice, which is held. Forces were brought under 0.025 eV/Å. The charges from −2 to +2 were tried. The screened hybrid is a single point on HSE06's structure. It is r²SCAN with a share of exact exchange that follows the sheet's calculated screening, from 5% at short range to 100% at long range. Spin–orbit coupling is only in the values that name it, which are single points with any moment along the normal. Each listed charge's lowest state in the main cell was tested by our DFT code's search for lower electronic states. A charged cell is corrected to a lone defect by our own form of the dielectric-slab correction (after Komsa and others, Phys. Rev. X 4, 031044), with r²SCAN+rVV10's static polarisabilities and the far atoms' potentials.", "lab_check_and_known_error": "This kind missed its lab check for levels, sites and ionisation energies, and passed it for the type of doping. The levels were measured by tunnelling in Mo and W dichalcogenides on substrates, while these sheets are free, and are themselves uncertain by 0.1 to 0.35 eV. With spin–orbit shifts added, HSE06's one-electron levels missed 21 measured depths by 0.30 eV on average (14% of the gap, against a mark of 10%), mostly by being shallower, and ordered 87% of clearly different pairs rightly. Its charge transition levels missed 12 by 0.29 eV (15%), the screened hybrid's by 0.27 (14%), and both ordered only 55% rightly. HSE06 had the measured type of doping in 24 of 26 cases, and the site, shape or spin in 10 of 14, some of them measured on thicker crystals, and two hosts' ionisation energies missed by 3% on average. Before doubtful measurements were set aside those were 25 of 29, 10 of 15 and, for three hosts, 6%. No formation energy was checked against a measurement. In r²SCAN+rVV10, and mostly in Mo and W dichalcogenides, a cell about twice as large moved formation energies and levels by 0.02 eV on average (under 1% of the mean energy or gap), though a shallow carrier's can move by 0.2. In that functional VASP repeated 49 formation energies to 0.02 eV on average (0.7% of their mean size), and 99 levels to under 0.01 eV (0.3% of the gap). In 59 cases from across this kind, a search with three times the starts found an HSE06 state that was over 0.1 eV lower (4% of a typical gap) at 10 of 195 charges, by up to 0.85 eV, though at none in a Mo or W dichalcogenide.", "definitions": "A defect counts as named while its guests stay near their sites and no other atom leaves its own by most of a bond. Other defects of the same atoms, such as swaps, weren't searched in full. Charge transition levels are thermodynamic, between the lowest shapes and spins found at each charge, and include the weakly screened energy of charging a sheet in vacuum. Of the band gaps, only the screened hybrid's and G₀W₀'s have that energy too, so a level just beyond another method's edge (a negative depth) can be inside a free sheet's gap. The screened hybrid's depths can be a few tenths of an eV too large, as its gap is mostly wider than G₀W₀'s and lacks spin–orbit coupling. A substrate or a dielectric would narrow the gap, and make donors and acceptors shallower. A carrier spreads over the cell if its mean weight on the outer half of the atoms is over 60% of that on all. A charge that is only such a carrier isn't counted, and a method that doesn't hold a charge has no value for its levels. A defect that is positive at mid-gap acts as a donor, and one that is negative as an acceptor, while a neutral one may still be a deep trap. There two charges are given where a level lies within 0.1 eV, and a neutral defect's spread carrier counts as given up. The screening length is 2π times the in-plane polarisability. One-electron levels are Kohn–Sham eigenvalues above that method's valence band, aligned by the far atoms with no charge correction. They're among the ten bands on either side of the last filled one, less those that spread over the cell. Without spin or spin–orbit coupling each holds two electrons. HSE06's solid reservoirs have r²SCAN+rVV10's cells, which are scaled to its own minimum unless they hold layers, chains or molecules. In a limit that is rich in one of the host's elements, the monolayer sets the other's, and no further compound is considered. A method in which the monolayer is unstable against its elements has no such limits. Heights count from the bent sheet, and nearest atoms are in Å from the defect's middle, with z along the normal. Moments are Hirshfeld's. A small v is a vacancy.", "notes": ["Sb_ad(0) has another spin within 0.05 eV in HSE06, so its spin is undecided.", "At the charge +2, HSE06 didn't hold a further hole at the defect.", "At the charge -2, r²SCAN+rVV10 didn't hold a further electron at the defect.", "In HSE06 the charge -1 is stable over less than 0.15 eV, which is within the method's error."], "host_values": {"lattice_constants_Å": {"HSE06": [3.512], "r²SCAN+rVV10": [3.54], "rev-vdW-DF2": [3.538]}, "bonds_in_HSE06_Å": {"Mo–Te": [2.7]}, "band_gap_eV": {"HSE06": 1.57, "screened hybrid": 1.9, "r²SCAN+rVV10": 1.17, "rev-vdW-DF2": 1.11, "r²SCAN+rVV10 with spin–orbit coupling": 1.04, "G₀W₀ from r²SCAN, on HSE06's structure": 1.67}, "valence_band_from_the_vacuum_eV": {"HSE06": -5.22, "screened hybrid": -5.4, "r²SCAN+rVV10": -5.08, "rev-vdW-DF2": -5.08, "r²SCAN+rVV10 with spin–orbit coupling": -4.95}, "static_screening_length_in_r²SCAN+rVV10_Å": 67.6, "carriers_trapped_by_the_perfect_sheet": {"about": "In the same cells and methods, the sheet with no defect was searched for a pair of holes or of electrons that traps itself, from joined atoms and broken bonds, and in HSE06 for a single carrier, from a few distortions. A positive depth means that they are lower trapped than in the band, and a negative one that the state is metastable. No barrier to trapping was calculated, and none of this was checked against a measurement.", "states": [{"carriers": "an electron", "structure_in_HSE06": "No bond is made or broken. The largest moment is 0.78 μB, on Mo.", "transition": "(0/-1)", "below_the_conduction_band_eV": {"HSE06": -0.06, "screened hybrid": 0.02}}, {"carriers": "two electrons", "structure_in_HSE06": "No bond is made or broken. The largest moment is 0.80 μB, on Mo.", "transition": "(0/-2)", "below_the_conduction_band_eV": {"HSE06": -0.33, "screened hybrid": -0.24}}]}, "formation_energy_eV_per_formula_unit": {"HSE06": -1.0, "r²SCAN+rVV10": -0.66, "rev-vdW-DF2": -0.53}}, "formation_energy_when_neutral_eV": {"from solid Sb (R-3m)": {"HSE06": 2.41, "r²SCAN+rVV10": 2.39, "rev-vdW-DF2": 2.35}}, "energy_released_as_the_free_neutral_atom_joins_the_sheet_eV": {"HSE06": 0.08, "r²SCAN+rVV10": 0.4, "rev-vdW-DF2": 0.58}, "charge_with_the_Fermi_level_at_mid_gap": {"HSE06": "0", "screened hybrid": "0", "r²SCAN+rVV10": "0", "rev-vdW-DF2": "0"}, "charges_stable_within_the_gap": {"HSE06": [1, 0, -1], "screened hybrid": [1, 0, -1]}, "charge_transition_levels": [{"transition": "(+1/0)", "from_the_vacuum_eV": {"HSE06": -4.82, "screened hybrid": -4.84, "r²SCAN+rVV10": -4.87, "rev-vdW-DF2": -4.99, "r²SCAN+rVV10 with spin–orbit coupling": -4.91}, "above_the_valence_band_eV": {"HSE06": 0.39, "screened hybrid": 0.56, "r²SCAN+rVV10": 0.2, "rev-vdW-DF2": 0.09, "r²SCAN+rVV10 with spin–orbit coupling": 0.03}, "below_the_conduction_band_eV": {"HSE06": 1.18, "screened hybrid": 1.34, "r²SCAN+rVV10": 0.97, "rev-vdW-DF2": 1.02, "r²SCAN+rVV10 with spin–orbit coupling": 1.01}}, {"transition": "(0/-1)", "from_the_vacuum_eV": {"HSE06": -3.74, "screened hybrid": -3.79, "r²SCAN+rVV10": -3.86, "rev-vdW-DF2": -4.07, "r²SCAN+rVV10 with spin–orbit coupling": -3.84}, "above_the_valence_band_eV": {"HSE06": 1.47, "screened hybrid": 1.61, "r²SCAN+rVV10": 1.21, "rev-vdW-DF2": 1.01, "r²SCAN+rVV10 with spin–orbit coupling": 1.11}, "below_the_conduction_band_eV": {"HSE06": 0.1, "screened hybrid": 0.3, "r²SCAN+rVV10": -0.04, "rev-vdW-DF2": 0.1, "r²SCAN+rVV10 with spin–orbit coupling": -0.07}, "notes_on_the_results": {"caution": ["In HSE06 the perfect sheet's own level for trapped electrons is deeper than this one or within 0.2 eV of it, so in this step the defect holds them little better, if at all."]}}], "agreement_of_the_methods": "HSE06, r²SCAN+rVV10 and rev-vdW-DF2 agree on the sign of the formation energy from the elements, and span 0.06 eV, or 2% of the largest. HSE06, screened hybrid, r²SCAN+rVV10 and rev-vdW-DF2 agree on its charge at mid-gap. From the vacuum, the 4 functionals' (+1/0) levels span 0.17 eV, or 11% of HSE06's gap. From the vacuum, the 4 functionals' (0/-1) levels span 0.33 eV, or 21% of HSE06's gap.", "states": [{"charge": 1, "method": "HSE06", "net_spin_μB": 2, "structure": "One Sb lies 2.61 Å beyond the sheet's outer plane of atoms, in line with a site of Te along the normal, with 1 Te at 2.78 Å.", "largest_moments_μB": ["Sb 1.71", "Mo 0.06", "Mo 0.06", "Mo 0.06"], "Bader_charges_e": ["Sb +0.35"], "one_electron_levels_in_the_gap_eV": {"HSE06": ["1.43: up, empty, 37% on Mo, 33% on Te, 30% on Sb", "0.80 (×2): down, empty, 68% on Sb, 16% on Mo, 16% on Te"], "r²SCAN+rVV10 with spin–orbit coupling": ["0.21: empty", "0.54: empty", "1.01: empty"]}, "charge_correction_eV": 0.75, "nearest_atoms": ["Sb 0.00 0.00 4.40", "Te 0.01 0.00 1.62", "Te -3.54 0.00 1.81", "Te -1.77 3.07 1.81", "Te -1.77 -3.07 1.82", "Te 1.78 3.07 1.82", "Te 1.78 -3.07 1.82", "Te 3.55 0.00 1.82"], "next_states_found": [{"higher_by_eV": {"HSE06": 0.18}, "net_spin_μB": 0, "structure": "One Sb lies 2.22 Å beyond the sheet's outer plane of atoms, bridging two atoms, with 2 Te at 2.83 Å."}]}, {"charge": 0, "method": "HSE06", "net_spin_μB": 1, "structure": "One Sb lies 2.59 Å beyond the sheet's outer plane of atoms, in line with a site of Te along the normal, with 1 Te at 2.71 Å.", "largest_moments_μB": ["Sb 0.87", "Mo 0.11", "Mo -0.06"], "Bader_charges_e": ["Sb -0.02"], "one_electron_levels_in_the_gap_eV": {"HSE06": ["0.32: up, filled, 67% on Sb, 18% on Mo, 16% on Te", "0.60: down, filled, 66% on Sb, 18% on Mo, 17% on Te", "1.41: down, empty, 44% on Sb, 32% on Mo, 24% on Te"], "r²SCAN+rVV10 with spin–orbit coupling": ["0.22: filled", "0.41: filled", "0.89: empty"]}, "nearest_atoms": ["Sb 0.00 0.00 4.38", "Te 0.01 0.04 1.67", "Te -1.76 -3.02 1.81", "Te 1.77 -3.02 1.80", "Te -3.52 0.04 1.81", "Te 3.52 0.04 1.80", "Te 1.77 3.07 1.80", "Te -1.76 3.08 1.80"], "next_states_found": [{"higher_by_eV": {"HSE06": 0.01}, "net_spin_μB": 3, "structure": "One Sb lies 3.39 Å beyond the sheet's outer plane of atoms, in line with a site of Mo along the normal, with 3 Te at 3.95 Å. No covalent bond's length joins the Sb to the sheet."}]}, {"charge": -1, "method": "HSE06", "net_spin_μB": 0, "structure": "One Sb lies 2.54 Å beyond the sheet's outer plane of atoms, in line with a site of Te along the normal, with 1 Te at 2.62 Å.", "Bader_charges_e": ["Sb -0.24"], "one_electron_levels_in_the_gap_eV": {"HSE06": ["0.88 (×2): filled, 60% on Sb, 22% on Mo, 19% on Te"], "r²SCAN+rVV10 with spin–orbit coupling": ["0.53 (×2): filled", "0.77 (×2): filled"]}, "charge_correction_eV": 0.75, "nearest_atoms": ["Sb 0.00 0.00 4.31", "Te 0.00 0.01 1.69", "Te 1.74 -3.02 1.80", "Te -1.74 -3.02 1.80", "Te 3.49 0.02 1.80", "Te -3.50 0.02 1.80", "Te -1.76 3.04 1.79", "Te 1.75 3.04 1.79"], "next_states_found": [{"higher_by_eV": {"HSE06": 0.21}, "net_spin_μB": 2, "structure": "One Sb lies 2.67 Å beyond the sheet's outer plane of atoms, in a hollow, with 3 Te at 3.32 Å."}]}], "lowest_neutral_shapes_of_the_search": [{"method": "r²SCAN+rVV10, roughly, in the small cell", "above_the_lowest_eV": 0.0, "net_spin_μB": 1, "structure": "One Sb lies 2.59 Å beyond the sheet's outer plane of atoms, in line with a site of Te along the normal, with 1 Te at 2.71 Å."}, {"method": "r²SCAN+rVV10, roughly, in the small cell", "above_the_lowest_eV": 0.08, "net_spin_μB": 3, "structure": "One Sb lies 3.12 Å beyond the sheet's outer plane of atoms, in line with a site of Mo along the normal, with 3 Te at 3.70, 3.72 and 3.77 Å. No covalent bond's length joins the Sb to the sheet."}], "run_times": ["r²SCAN+rVV10 single point in our DFT code (36 atoms): 14 s on 4 vCPUs (AMD EPYC).", "r²SCAN+rVV10 rough relaxations of the search, up to eight in turn, in our DFT code, 17 runs (37 atoms): 165 to 13,564 s each on 4 vCPUs (AMD EPYC, Intel Xeon).", "relaxations with a learned potential, and not DFT (37 atoms): 9 s on one shared H100.", "relaxations with the learned potential PET-MAD, and not DFT (37 atoms): 54 s on 16 vCPUs (Intel Xeon).", "r²SCAN+rVV10 single point in our DFT code, 5 runs (108 to 109 atoms): 43 to 439 s each on 16 vCPUs (AMD EPYC).", "r²SCAN+rVV10 relaxation in our DFT code, 9 runs (109 atoms): 115 to 520 s each on 16 vCPUs (AMD EPYC, Intel Xeon).", "HSE06 single point in our DFT code (108 atoms): 14 s on one H100.", "HSE06 relaxation in our DFT code, 5 runs (109 atoms): 12 to 24 s each on one H100.", "HSE06 relaxation in our DFT code, 2 runs (109 atoms): 24 to 32 s each on one H200.", "HSE06 search for a lower electronic state in our DFT code (109 atoms): 44 s on one H200.", "HSE06 search for a lower electronic state in our DFT code, 3 runs (109 atoms): 77 to 121 s each on one H100.", "r²SCAN+rVV10 search for a lower electronic state in our DFT code, 4 runs (109 atoms): 380 to 1,495 s each on 16 vCPUs (AMD EPYC, Intel Xeon).", "screened hybrid single point in our DFT code (108 atoms): 31 s on one H200.", "screened hybrid single point with a search for a lower electronic state in our DFT code, 2 runs (109 atoms): 115 to 283 s each on one H200.", "rev-vdW-DF2 single point in our DFT code (108 atoms): 26 s on 16 vCPUs (AMD EPYC).", "rev-vdW-DF2 relaxation with a search for a lower electronic state in our DFT code, 3 runs (109 atoms): 94 to 543 s each on 16 vCPUs (AMD EPYC).", "r²SCAN+rVV10 spin–orbit single point in our DFT code (108 atoms): 15 s on one H200.", "r²SCAN+rVV10 spin–orbit single point with a search for a lower electronic state in our DFT code (109 atoms): 56 s on one H200.", "HSE06 search for a lower electronic state in our DFT code (109 atoms): 1,675 s on 32 vCPUs (AMD EPYC 9755).", "r²SCAN+rVV10 spin–orbit single point with a search for a lower electronic state in our DFT code, 2 runs (109 atoms): 26 to 84 s each on one H100.", "screened hybrid single point with a search for a lower electronic state in our DFT code (109 atoms): 56 s on one H100."]}